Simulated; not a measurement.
{"formula": "AgCuGeSe3", "space_group": "Cc", "property": "point defect", "of": {"defect": "Se vacancy", "site": ["Se", "4a", 0.4028, 0.2474, 0.103]}, "method": {"name": "HSE06 supercell at one k-point, with the atoms held where r²SCAN left them after a search in PBEsol, and corrected for its size", "program": "VASP 6.6.1, with our DFT code for the band gap and the permittivities, and pydefect 0.10.1 for the correction", "known_error": "Seven anion vacancies' levels were 0.5 eV from measured ones on average; those tests had no host whose gap r²SCAN closes."}, "notes": ["VASP then ran HSE06 on one of the defect's structures and on the perfect cell, with the atoms held. Those are the states that were stable in r²SCAN or might become so, and the hybrid hasn't tested any other charge. The valence-band top is the perfect cell's highest level, moved by r²SCAN's step from its k-point to the true top, and the gap of 0.5 eV is HSE06's by our DFT code.", "The remaining notes are on the crystal's structure and ground state.", "r²SCAN puts Cu's and Ag's filled d levels too high, so such a compound's gap is typically 0.6 to 1.1 eV too narrow, and can close."], "caution": "Some of these results are doubtful; see the notes after them.", "values": {"host_band_gap_eV": 0.45, "stable_charges": [0], "further_charges_may_be_stable": true, "transition_levels": []}, "structure": {"cell": {"a": 7.029, "b": 12.172, "c": 7.079, "beta": 111.36}, "sites": [["Ag", "4a", 0, 0.2505, 0], ["Cu", "4a", -0.0023, 0.0849, 0.4864], ["Ge", "4a", 0.0222, 0.417, 0.5151], ["Se", "4a", 0.3703, 0.0724, 0.6349], ["Se", "4a", 0.3823, 0.4305, 0.6252], ["Se", "4a", 0.4028, 0.2474, 0.103]], "relaxed_in": "r²SCAN", "starting_structure": "a calculated one from the Materials Project"}, "ground_state": {"method": "r²SCAN", "program": "our DFT code", "energy_above_hull_meV_per_atom": 20, "magnetic_order": "none"}, "notes_on_the_results": {"notes": ["Charges from +2 to 0 were calculated, in a supercell of 48 atoms whose images lie 10.8 Å apart. There, at one mean-value k-point, away from Γ, VASP relaxed eight defect structures with PBEsol, and then, with r²SCAN, the best at each charge that the defect held. A relaxation stops, often at its first step in the second functional, once it is predicted to gain under 4 meV more in the first or 8 meV in the second, and that gain is counted. One that runs out of steps may have up to 50 meV left. The size correction (after Kumagai and Oba) uses a static permittivity of 12.9 to 15.9 by axis, from our DFT code's perturbation theory with r²SCAN. That functional gives this crystal a direct gap of only 0.15 eV, so the permittivity is a rough one, from a coarse k-mesh that avoids the points of high symmetry. Of three sites it is on the one that is lowest at a charge of +2, by 0.10 and 0.36 eV in PBEsol. Its other charges were started only there, and on another site its levels may differ.", "The defect is neutral at every Fermi level, with no level found in the gap. No positive state was found to be stable in the gap. No negative state was found to be stable in the gap.", "Counting from the valence-band top, the study from r²SCAN's energies, in the same gap, has no level in the gap.", "At a charge of 0, its nearest Ge (at first 2.34 Å away) moves about 0.4 Å inwards, its nearest Cu (at first 2.39 Å away) moves about 0.7 Å outwards, and its 2 nearest Ag (at first 2.65 Å away) move about 0.5 Å outwards.", "No run was made at a negative charge, since the search stops where PBEsol shows no level of the defect's own for more electrons, so such a state isn't ruled out."]}, "run_times": {"this_property": ["Our DFT code, r²SCAN single point (12 atoms, 32 k-points): 19 s on 4 vCPUs (AMD EPYC).", "Our DFT code, HSE06 single point with band energies, 2 runs (12 atoms, 63 k-points): 5.2 min (bands at 4 k-points) and 10 min (bands at 5 k-points) on 16 vCPUs.", "Our DFT code, HSE06 single point (12 atoms, 63 k-points): 2.1 min on 16 vCPUs (AMD EPYC).", "Our DFT code, r²SCAN single point with band energies (12 atoms, 4×4×4 k-mesh, bands at 4 k-points): 10 s on 16 vCPUs (Intel Xeon).", "Our DFT code, r²SCAN DFPT permittivity and Born charges with their ground state (12 atoms, 3×3×3 k-mesh): 13 min on 4 vCPUs (AMD EPYC).", "Our DFT code, r²SCAN DFPT Γ-point phonons with their ground state (12 atoms, 3×3×3 k-mesh): 2.2 min on 4 vCPUs (AMD EPYC 9R45).", "pydefect, finite-size charge corrections, 5 runs: 2 to 3 s each on 4 vCPUs, summing to 11 s.", "Its runs, timed or not, include those on the perfect crystal, and the semilocal search for the defect's structures."]}}